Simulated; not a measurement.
{"formula": "La14MgBi", "space_group": "P4/mmm", "property": "magnetic ground state among collinear orders", "method": {"name": "r²SCAN", "program": "dft", "known_error": "On metals with no moment on V to Ni or in an f shell in our tests, it told rightly whether a magnet has a net moment or is an antiferromagnet in 4 of 7, gave moments to 7 of 18 that have no magnetic order, and made weak magnets' moments several times too large. Its competing phases and elements may have used any of our builds. Put on one zero, their energies agreed within 0.13 meV per atom in nine of ten, but about one magnetic run in fifty ended in another state."}, "notes": ["The moments are spins alone, and a site's is that within a sphere whose radius is about 0.4 of its atom's shortest bond.", "A label such as La3 counts that element's sites, in the structure's order.", "The values with spin–orbit coupling rest on a further run, with no atom moved and the spins started along c. All the others leave it out."], "caution": "Some of these results are doubtful; see the notes after them.", "structure": {"cell": {"a": 7.365, "c": 10.506}, "sites": [["La", "1a", 0, 0, 0], ["La", "1c", 0.5, 0.5, 0], ["La", "2e", 0, 0.5, 0.5], ["La", "2f", 0, 0.5, 0], ["La", "8r", 0.2496, 0.2496, 0.2557], ["Mg", "1b", 0, 0, 0.5], ["Bi", "1d", 0.5, 0.5, 0.5]], "relaxed_in": "r²SCAN", "starting_structure": "a calculated one from the Alexandria database"}, "values": {"magnetic_order": "antiferromagnetic", "kind_of_order_is_decided_in_this_method": true, "net_moment_μB_per_formula_unit": 0.0, "site_moments_μB": {"La3": [0.5, -0.5], "La5": [0.18, -0.18], "Mg": [0.07, -0.07], "Bi": [0.07, -0.07]}, "with_spin_orbit": {"sizes_of_spin_moments_μB": {"La": {"from": 0.0, "to": 0.48}}}, "without_it_on_the_same_k_points": {"sizes_of_spin_moments_μB": {"La": {"from": 0.0, "to": 0.48}}}, "list_of_orders": [{"order": "the ground state's order (spins opposed in all of the La3–La5 pairs at 3.65 Å, none of the La5–La5 pairs at 5.15 Å, none of the La3–La3 pairs at 5.15 Å, none of the La5–La5 pairs at 5.18 Å and none at 7.29 Å)", "energy_meV_per_magnetic_atom": -95}, {"order": "spins opposed in none of the La5–La5 pairs at 5.15 Å, all at 5.18 Å and half at 7.29 Å (0.2 μB on only 4/5 of the La)", "energy_meV_per_magnetic_atom": -68}, {"order": "parallel spins on La5 with the smaller La5 opposed (0.2 μB on only 1/5 of the La)", "energy_meV_per_magnetic_atom": -56}, {"order": "no moments", "energy_meV_per_magnetic_atom": 0}]}, "ground_state": {"method": "r²SCAN", "program": "dft", "energy_above_hull_meV_per_atom": 32}, "notes_on_the_results": {"notes": ["By their coarse meshes of k-points, the list's energies can be several meV off.", "Spins are parallel out to 10.42 Å, and opposed in all of the La3–La3 pairs at 10.51 Å and in none at 11.65 Å. That leaves out the La atoms with smaller moments. The spins form alternating (001) layers, 10.5 Å apart. Only some starts reach its moments, and DFT often gives such a metal moments that the real one lacks, so this one's may not be real.", "This is the lowest state found from 65 collinear starts. The list's distances and energies, per magnetic atom, are from rougher runs with fewer k-points, on the structure relaxed from parallel spins. With the two compared states relaxed and with the full k-points, this state lies 36 meV per magnetic atom below parallel spins. The list leaves out further states, from −56 up. The atoms that count as magnetic here are 1/7 of the La."]}}